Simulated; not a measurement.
{"series": "Core levels after adsorption of trimethylsilyl compounds, Me3SiX, on hydroxylated monoclinic HfO₂(-111), with 2.3 terminal OH and 2.3 bridging OH per nm²", "what_changes": "the group X", "about": "These values are gathered from the members' own records, and the series may have further members that aren't given here. A pair of members is compared in the methods that have both. The methods disagree on it if two put it in opposite orders, each by more than any stated margin, and it's otherwise too close to tell if one is within that margin. Signs are counted likewise. A percentage is null where the mean size is within the margin. Agreement between methods doesn't show that they're right.", "quantities": [{"quantity": "Si 2p3/2 binding energy from the clean face's vacuum level, in eV", "methods_and_checks": ["Plane-wave PAW DFT in VASP 6.6.1, as the difference of total energies with and without a core hole, corrected on a surface for the hole's periodic images. Each functional takes the same structure, which r²SCAN+rVV10 in our DFT code relaxed, mostly from a learned potential's proposal. Each element's binding energies are tied to one measured line, so the functionals' agreement on their size shows little, and it's their changes between members that test them. The runs have a frozen core, and on our test molecules r²SCAN's 2p shifts of Al, Si, P and S were on average 6 to 7% larger than all-electron PySCF's, by up to 0.6 eV, and some metals' were off by as large a share or more. A small shift whose initial- and final-state parts nearly cancel can be off by a larger one. A member with unlike atoms of an element gives the sort that its note names. Unless the quantity names an element, that atom can be of another element from one member to the next, as the one that binds comes first. Outside metals each face has its own zero, its vacuum level, so a change of binding energy between faces includes that of their potentials, and spectra wouldn't show it as it stands. Members can differ in their site and coverage, and their own records have the known errors."], "members": [{"member": "SiHMe3", "note": "2p3/2 of Si in SiHMe3, bonded to H and 3 C; its sort is unchecked against measurements", "r²SCAN": 105.78, "HSE06": 105.83, "PBEsol": 105.72}, {"member": "SiMe3F", "note": "2p3/2 of Si in SiMe3F, bonded to F and 3 C; its sort is unchecked against measurements", "r²SCAN": 107.1, "HSE06": 107.15, "PBEsol": 106.99}, {"member": "SiMe3Cl", "note": "2p3/2 of Si in SiMe3Cl, bonded to 3 C and Cl; its sort is unchecked against measurements", "r²SCAN": 106.77, "HSE06": 106.82, "PBEsol": 106.68}, {"member": "SiMe3(OH)", "note": "2p3/2 of Si in SiMe3(OH), bonded to O and 3 C; its sort is unchecked against measurements", "r²SCAN": 106.2, "HSE06": 106.24, "PBEsol": 106.13}, {"member": "SiMe3(OMe)", "note": "2p3/2 of Si in SiMe3(OMe), bonded to O and 3 C; its sort is unchecked against measurements", "r²SCAN": 106.56, "HSE06": 106.6, "PBEsol": 106.48}, {"member": "SiMe3(OEt)", "note": "2p3/2 of Si in SiMe3(OEt), bonded to O and 3 C; its sort is unchecked against measurements", "r²SCAN": 106.41, "HSE06": 106.45, "PBEsol": 106.33}, {"member": "SiMe3(NMe2)", "note": "2p3/2 of Si in SiMe3(NMe2), bonded to N and 3 C; its sort is unchecked against measurements", "r²SCAN": 105.92, "HSE06": 105.95, "PBEsol": 105.87}, {"member": "SiMe3(NC4H8)", "note": "2p3/2 of Si in SiMe3(NC4H8), bonded to N and 3 C; its sort is unchecked against measurements", "r²SCAN": 105.91, "HSE06": 105.95, "PBEsol": 105.87}, {"member": "SiMe3(NHSiMe3)", "note": "2p3/2 of Si in SiMe3(NHSiMe3), bonded to N and 3 C; its sort is unchecked against measurements", "r²SCAN": 105.85, "HSE06": 105.88, "PBEsol": 105.79}], "agreement": {"margin": 0.1, "all methods": {"on_each_member's_sign": {"agree": 9, "disagree": 0}, "on_each_pair's_order": {"agree": 32, "disagree": 0, "too_close_to_tell": 4}}, "HSE06 against r²SCAN": {"on_each_member's_sign": {"agree": 9, "disagree": 0}, "on_each_pair's_order": {"agree": 32, "disagree": 0, "too_close_to_tell": 4}, "mean_difference": 0.0411, "mean_absolute_difference_as_percent_of_the_mean_size": 0.0, "mean_absolute_difference_in_changes_between_members_as_percent_of_their_mean_size": 1.6}, "PBEsol against r²SCAN": {"on_each_member's_sign": {"agree": 9, "disagree": 0}, "on_each_pair's_order": {"agree": 32, "disagree": 0, "too_close_to_tell": 4}, "mean_difference": -0.0711, "mean_absolute_difference_as_percent_of_the_mean_size": 0.1, "mean_absolute_difference_in_changes_between_members_as_percent_of_their_mean_size": 4.7}}}, {"quantity": "shift of the named atom's line from the free molecule's, in eV", "methods_and_checks": ["Plane-wave PAW DFT in VASP 6.6.1, as the difference of total energies with and without a core hole, corrected on a surface for the hole's periodic images. Each functional takes the same structure, which r²SCAN+rVV10 in our DFT code relaxed, mostly from a learned potential's proposal. Each element's binding energies are tied to one measured line, so the functionals' agreement on their size shows little, and it's their changes between members that test them. The runs have a frozen core, and on our test molecules r²SCAN's 2p shifts of Al, Si, P and S were on average 6 to 7% larger than all-electron PySCF's, by up to 0.6 eV, and some metals' were off by as large a share or more. A small shift whose initial- and final-state parts nearly cancel can be off by a larger one. A member with unlike atoms of an element gives the sort that its note names. Unless the quantity names an element, that atom can be of another element from one member to the next, as the one that binds comes first. Outside metals each face has its own zero, its vacuum level, so a change of binding energy between faces includes that of their potentials, and spectra wouldn't show it as it stands. Members can differ in their site and coverage, and their own records have the known errors."], "members": [{"member": "SiHMe3", "note": "2p3/2 of Si in SiHMe3, bonded to H and 3 C; counted from free SiHMe3's Si bonded to H and 3 C; its sort is unchecked against measurements", "r²SCAN": -0.19, "HSE06": -0.16, "PBEsol": -0.27}, {"member": "SiMe3F", "note": "2p3/2 of Si in SiMe3F, bonded to F and 3 C; counted from free SiMe3F's Si bonded to F and 3 C; its sort is unchecked against measurements", "r²SCAN": 0.04, "HSE06": 0.06, "PBEsol": -0.03}, {"member": "SiMe3Cl", "note": "2p3/2 of Si in SiMe3Cl, bonded to 3 C and Cl; counted from free SiMe3Cl's Si bonded to 3 C and Cl; its sort is unchecked against measurements", "r²SCAN": -0.15, "HSE06": -0.13, "PBEsol": -0.21}, {"member": "SiMe3(OH)", "note": "2p3/2 of Si in SiMe3(OH), bonded to O and 3 C; counted from free SiMe3(OH)'s Si bonded to O and 3 C; its sort is unchecked against measurements", "r²SCAN": -0.28, "HSE06": -0.26, "PBEsol": -0.33}, {"member": "SiMe3(OMe)", "note": "2p3/2 of Si in SiMe3(OMe), bonded to O and 3 C; counted from free SiMe3(OMe)'s Si bonded to O and 3 C; its sort is unchecked against measurements", "r²SCAN": 0.24, "HSE06": 0.26, "PBEsol": 0.17}, {"member": "SiMe3(OEt)", "note": "2p3/2 of Si in SiMe3(OEt), bonded to O and 3 C; counted from free SiMe3(OEt)'s Si bonded to O and 3 C; its sort is unchecked against measurements", "r²SCAN": 0.17, "HSE06": 0.18, "PBEsol": 0.1}, {"member": "SiMe3(NMe2)", "note": "2p3/2 of Si in SiMe3(NMe2), bonded to N and 3 C; counted from free SiMe3(NMe2)'s Si bonded to N and 3 C; its sort is unchecked against measurements", "r²SCAN": 0.06, "HSE06": 0.07, "PBEsol": 0.01}, {"member": "SiMe3(NC4H8)", "note": "2p3/2 of Si in SiMe3(NC4H8), bonded to N and 3 C; counted from free SiMe3(NC4H8)'s Si bonded to N and 3 C; its sort is unchecked against measurements", "r²SCAN": 0.21, "HSE06": 0.23, "PBEsol": 0.17}, {"member": "SiMe3(NHSiMe3)", "note": "2p3/2 of Si in SiMe3(NHSiMe3), bonded to N and 3 C; counted from free SiMe3(NHSiMe3)'s Si bonded to N and 3 C; its sort is unchecked against measurements", "r²SCAN": -0.05, "HSE06": -0.03, "PBEsol": -0.09}], "agreement": {"margin": 0.1, "all methods": {"on_each_member's_sign": {"agree": 5, "disagree": 0, "too_close_to_tell": 4}, "on_each_pair's_order": {"agree": 26, "disagree": 0, "too_close_to_tell": 10}}, "HSE06 against r²SCAN": {"on_each_member's_sign": {"agree": 6, "disagree": 0, "too_close_to_tell": 3}, "on_each_pair's_order": {"agree": 27, "disagree": 0, "too_close_to_tell": 9}, "mean_difference": 0.0189, "mean_absolute_difference_as_percent_of_the_mean_size": 12.2, "mean_absolute_difference_in_changes_between_members_as_percent_of_their_mean_size": 2.7}, "PBEsol against r²SCAN": {"on_each_member's_sign": {"agree": 5, "disagree": 0, "too_close_to_tell": 4}, "on_each_pair's_order": {"agree": 26, "disagree": 0, "too_close_to_tell": 10}, "mean_difference": -0.0589, "mean_absolute_difference_as_percent_of_the_mean_size": 38.1, "mean_absolute_difference_in_changes_between_members_as_percent_of_their_mean_size": 7.7}}}, {"quantity": "C 1s binding energy from the clean face's vacuum level, in eV", "methods_and_checks": ["Plane-wave PAW DFT in VASP 6.6.1, as the difference of total energies with and without a core hole, corrected on a surface for the hole's periodic images. Each functional takes the same structure, which r²SCAN+rVV10 in our DFT code relaxed, mostly from a learned potential's proposal. Each element's binding energies are tied to one measured line, so the functionals' agreement on their size shows little, and it's their changes between members that test them. The runs have a frozen core, and on our test molecules r²SCAN's 2p shifts of Al, Si, P and S were on average 6 to 7% larger than all-electron PySCF's, by up to 0.6 eV, and some metals' were off by as large a share or more. A small shift whose initial- and final-state parts nearly cancel can be off by a larger one. A member with unlike atoms of an element gives the sort that its note names. Unless the quantity names an element, that atom can be of another element from one member to the next, as the one that binds comes first. Outside metals each face has its own zero, its vacuum level, so a change of binding energy between faces includes that of their potentials, and spectra wouldn't show it as it stands. Members can differ in their site and coverage, and their own records have the known errors."], "members": [{"member": "SiHMe3", "note": "1s of C in SiHMe3, bonded to 3 H and Si; its sort is unchecked against measurements", "r²SCAN": 289.59, "HSE06": 289.62, "PBEsol": 289.6}, {"member": "SiMe3F", "note": "1s of C in SiMe3F, bonded to 3 H and Si; its sort is unchecked against measurements", "r²SCAN": 290.04, "HSE06": 290.08, "PBEsol": 290.04}, {"member": "SiMe3Cl", "note": "1s of C in SiMe3Cl, bonded to 3 H and Si; its sort is unchecked against measurements", "r²SCAN": 289.53, "HSE06": 289.57, "PBEsol": 289.51}, {"member": "SiMe3(OH)", "note": "1s of C in SiMe3(OH), bonded to 3 H and Si; its sort is unchecked against measurements", "r²SCAN": 289.38, "HSE06": 289.43, "PBEsol": 289.39}, {"member": "SiMe3(OMe)", "note": "1s of C in SiMe3(OMe), bonded to 3 H and Si; its sort is unchecked against measurements", "r²SCAN": 289.86, "HSE06": 289.9, "PBEsol": 289.87}, {"member": "SiMe3(OEt)", "note": "1s of C in SiMe3(OEt), bonded to 3 H and Si; its sort is unchecked against measurements", "r²SCAN": 289.24, "HSE06": 289.28, "PBEsol": 289.23}, {"member": "SiMe3(NMe2)", "note": "1s of C in SiMe3(NMe2), bonded to 3 H and N; its sort is unchecked against measurements", "r²SCAN": 290.48, "HSE06": 290.52, "PBEsol": 290.42}, {"member": "SiMe3(NC4H8)", "note": "1s of C in SiMe3(NC4H8), bonded to 2 H, N and C; its sort is unchecked against measurements", "r²SCAN": 290.66, "HSE06": 290.72, "PBEsol": 290.64}, {"member": "SiMe3(NHSiMe3)", "note": "1s of C in SiMe3(NHSiMe3), bonded to 3 H and Si; its sort is unchecked against measurements", "r²SCAN": 289.29, "HSE06": 289.33, "PBEsol": 289.31}], "agreement": {"margin": 0.1, "all methods": {"on_each_member's_sign": {"agree": 9, "disagree": 0}, "on_each_pair's_order": {"agree": 33, "disagree": 0, "too_close_to_tell": 3}}, "HSE06 against r²SCAN": {"on_each_member's_sign": {"agree": 9, "disagree": 0}, "on_each_pair's_order": {"agree": 33, "disagree": 0, "too_close_to_tell": 3}, "mean_difference": 0.0422, "mean_absolute_difference_as_percent_of_the_mean_size": 0.0, "mean_absolute_difference_in_changes_between_members_as_percent_of_their_mean_size": 1.4}, "PBEsol against r²SCAN": {"on_each_member's_sign": {"agree": 9, "disagree": 0}, "on_each_pair's_order": {"agree": 33, "disagree": 0, "too_close_to_tell": 3}, "mean_difference": -0.00667, "mean_absolute_difference_as_percent_of_the_mean_size": 0.0, "mean_absolute_difference_in_changes_between_members_as_percent_of_their_mean_size": 4.5}}}, {"quantity": "shift from the substrate's own line, of a surface atom that the species has changed, in eV", "methods_and_checks": ["Plane-wave PAW DFT in VASP 6.6.1, as the difference of total energies with and without a core hole, corrected on a surface for the hole's periodic images. Each functional takes the same structure, which r²SCAN+rVV10 in our DFT code relaxed, mostly from a learned potential's proposal. Each element's binding energies are tied to one measured line, so the functionals' agreement on their size shows little, and it's their changes between members that test them. The runs have a frozen core, and on our test molecules r²SCAN's 2p shifts of Al, Si, P and S were on average 6 to 7% larger than all-electron PySCF's, by up to 0.6 eV, and some metals' were off by as large a share or more. A small shift whose initial- and final-state parts nearly cancel can be off by a larger one. A member with unlike atoms of an element gives the sort that its note names. Unless the quantity names an element, that atom can be of another element from one member to the next, as the one that binds comes first. Outside metals each face has its own zero, its vacuum level, so a change of binding energy between faces includes that of their potentials, and spectra wouldn't show it as it stands. Members can differ in their site and coverage, and their own records have the known errors."], "members": [{"member": "SiHMe3", "note": "4f7/2 of surface Hf bonded to 6 O and H; its sort is unchecked against measurements", "r²SCAN": 0.19, "HSE06": 0.22, "PBEsol": 0.17}, {"member": "SiMe3F", "note": "4f7/2 of surface Hf bonded to 6 O, and to F of the species; its sort is unchecked against measurements", "r²SCAN": 0.36, "HSE06": 0.39, "PBEsol": 0.34}, {"member": "SiMe3Cl", "note": "4f7/2 of surface Hf bonded to 6 O, and to Cl of the species; its sort is unchecked against measurements", "r²SCAN": 0.29, "HSE06": 0.32, "PBEsol": 0.27}, {"member": "SiMe3(OH)", "note": "4f7/2 of surface Hf bonded to 6 O, and to O of the species; its sort is unchecked against measurements", "r²SCAN": 0.19, "HSE06": 0.21, "PBEsol": 0.18}, {"member": "SiMe3(OMe)", "note": "4f7/2 of surface Hf bonded to 6 O, and to O of the species; its sort is unchecked against measurements", "r²SCAN": 0.28, "HSE06": 0.31, "PBEsol": 0.25}, {"member": "SiMe3(OEt)", "note": "4f7/2 of surface Hf bonded to 6 O, and to O of the species; its sort is unchecked against measurements", "r²SCAN": 0.32, "HSE06": 0.36, "PBEsol": 0.3}, {"member": "SiMe3(NMe2)", "note": "4f7/2 of surface Hf bonded to 6 O, and to N of the species; its sort is unchecked against measurements", "r²SCAN": 0.21, "HSE06": 0.24, "PBEsol": 0.19}, {"member": "SiMe3(NC4H8)", "note": "4f7/2 of surface Hf bonded to 6 O, and to N of the species; its sort is unchecked against measurements", "r²SCAN": 0.21, "HSE06": 0.24, "PBEsol": 0.19}, {"member": "SiMe3(NHSiMe3)", "note": "4f7/2 of surface Hf bonded to 6 O, and to N of the species; its sort is unchecked against measurements", "r²SCAN": 0.14, "HSE06": 0.15, "PBEsol": 0.12}], "agreement": {"margin": 0.1, "all methods": {"on_each_member's_sign": {"agree": 9, "disagree": 0}, "on_each_pair's_order": {"agree": 12, "disagree": 0, "too_close_to_tell": 24}}, "HSE06 against r²SCAN": {"on_each_member's_sign": {"agree": 9, "disagree": 0}, "on_each_pair's_order": {"agree": 12, "disagree": 0, "too_close_to_tell": 24}, "mean_difference": 0.0278, "mean_absolute_difference_as_percent_of_the_mean_size": 11.4, "mean_absolute_difference_in_changes_between_members_as_percent_of_their_mean_size": null}, "PBEsol against r²SCAN": {"on_each_member's_sign": {"agree": 9, "disagree": 0}, "on_each_pair's_order": {"agree": 12, "disagree": 0, "too_close_to_tell": 24}, "mean_difference": -0.02, "mean_absolute_difference_as_percent_of_the_mean_size": 8.2, "mean_absolute_difference_in_changes_between_members_as_percent_of_their_mean_size": null}}}, {"quantity": "O 1s binding energy from the clean face's vacuum level, in eV", "methods_and_checks": ["Plane-wave PAW DFT in VASP 6.6.1, as the difference of total energies with and without a core hole, corrected on a surface for the hole's periodic images. Each functional takes the same structure, which r²SCAN+rVV10 in our DFT code relaxed, mostly from a learned potential's proposal. Each element's binding energies are tied to one measured line, so the functionals' agreement on their size shows little, and it's their changes between members that test them. The runs have a frozen core, and on our test molecules r²SCAN's 2p shifts of Al, Si, P and S were on average 6 to 7% larger than all-electron PySCF's, by up to 0.6 eV, and some metals' were off by as large a share or more. A small shift whose initial- and final-state parts nearly cancel can be off by a larger one. A member with unlike atoms of an element gives the sort that its note names. Unless the quantity names an element, that atom can be of another element from one member to the next, as the one that binds comes first. Outside metals each face has its own zero, its vacuum level, so a change of binding energy between faces includes that of their potentials, and spectra wouldn't show it as it stands. Members can differ in their site and coverage, and their own records have the known errors."], "members": [{"member": "SiMe3(OH)", "note": "1s of O in SiMe3(OH), bonded to H and Si, and to Hf of the surface; its sort is unchecked against measurements", "r²SCAN": 537.14, "HSE06": 537.12, "PBEsol": 537.11}, {"member": "SiMe3(OMe)", "note": "1s of O in SiMe3(OMe), bonded to C and Si, and to Hf of the surface; its sort is unchecked against measurements", "r²SCAN": 538.13, "HSE06": 538.11, "PBEsol": 538.15}, {"member": "SiMe3(OEt)", "note": "1s of O in SiMe3(OEt), bonded to C and Si, and to Hf of the surface; its sort is unchecked against measurements", "r²SCAN": 537.76, "HSE06": 537.74, "PBEsol": 537.78}], "agreement": {"margin": 0.1, "all methods": {"on_each_member's_sign": {"agree": 3, "disagree": 0}, "on_each_pair's_order": {"agree": 3, "disagree": 0}}, "HSE06 against r²SCAN": {"on_each_member's_sign": {"agree": 3, "disagree": 0}, "on_each_pair's_order": {"agree": 3, "disagree": 0}, "mean_difference": -0.02, "mean_absolute_difference_as_percent_of_the_mean_size": 0.0, "mean_absolute_difference_in_changes_between_members_as_percent_of_their_mean_size": 0.0}, "PBEsol against r²SCAN": {"on_each_member's_sign": {"agree": 3, "disagree": 0}, "on_each_pair's_order": {"agree": 3, "disagree": 0}, "mean_difference": 0.00333, "mean_absolute_difference_as_percent_of_the_mean_size": 0.0, "mean_absolute_difference_in_changes_between_members_as_percent_of_their_mean_size": 5.1}}}, {"quantity": "N 1s binding energy from the clean face's vacuum level, in eV", "methods_and_checks": ["Plane-wave PAW DFT in VASP 6.6.1, as the difference of total energies with and without a core hole, corrected on a surface for the hole's periodic images. Each functional takes the same structure, which r²SCAN+rVV10 in our DFT code relaxed, mostly from a learned potential's proposal. Each element's binding energies are tied to one measured line, so the functionals' agreement on their size shows little, and it's their changes between members that test them. The runs have a frozen core, and on our test molecules r²SCAN's 2p shifts of Al, Si, P and S were on average 6 to 7% larger than all-electron PySCF's, by up to 0.6 eV, and some metals' were off by as large a share or more. A small shift whose initial- and final-state parts nearly cancel can be off by a larger one. A member with unlike atoms of an element gives the sort that its note names. Unless the quantity names an element, that atom can be of another element from one member to the next, as the one that binds comes first. Outside metals each face has its own zero, its vacuum level, so a change of binding energy between faces includes that of their potentials, and spectra wouldn't show it as it stands. Members can differ in their site and coverage, and their own records have the known errors."], "members": [{"member": "SiMe3(NMe2)", "note": "1s of N in SiMe3(NMe2), bonded to 2 C and Si, and to Hf of the surface; its sort is unchecked against measurements", "r²SCAN": 404.13, "HSE06": 404.21, "PBEsol": 404.23}, {"member": "SiMe3(NC4H8)", "note": "1s of N in SiMe3(NC4H8), bonded to 2 C and Si, and to Hf of the surface; its sort is unchecked against measurements", "r²SCAN": 403.92, "HSE06": 404.02, "PBEsol": 404.04}, {"member": "SiMe3(NHSiMe3)", "note": "1s of N in SiMe3(NHSiMe3), bonded to H and 2 Si, and to Hf of the surface; its sort is unchecked against measurements", "r²SCAN": 403.21, "HSE06": 403.26, "PBEsol": 403.25}], "agreement": {"margin": 0.1, "all methods": {"on_each_member's_sign": {"agree": 3, "disagree": 0}, "on_each_pair's_order": {"agree": 3, "disagree": 0}}, "HSE06 against r²SCAN": {"on_each_member's_sign": {"agree": 3, "disagree": 0}, "on_each_pair's_order": {"agree": 3, "disagree": 0}, "mean_difference": 0.0767, "mean_absolute_difference_as_percent_of_the_mean_size": 0.0, "mean_absolute_difference_in_changes_between_members_as_percent_of_their_mean_size": 5.4}, "PBEsol against r²SCAN": {"on_each_member's_sign": {"agree": 3, "disagree": 0}, "on_each_pair's_order": {"agree": 3, "disagree": 0}, "mean_difference": 0.0867, "mean_absolute_difference_as_percent_of_the_mean_size": 0.0, "mean_absolute_difference_in_changes_between_members_as_percent_of_their_mean_size": 8.7}}}]}